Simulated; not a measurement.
{"formula": "Sr2CdGe2OS6", "space_group": "P-42_1m", "property": "the band gap in LAK, TASK, mTASK or HLE17, semilocal stand-ins for a hybrid", "method": {"name": "a meta-GGA made for gaps, starting from the crystal as relaxed in r²SCAN", "program": "VASP 6.6.1", "settings": {"functional": "TASK"}, "run_in": "TASK", "in_general": "Each meta-GGA is self-consistent on the ground state's structure and magnetic order, without spin–orbit coupling. Against measured gaps, our mean signed errors for s–p semiconductors and for insulators over 4.5 eV were: TASK +0.1 and −0.5 eV, mTASK +0.4 and +0.5, LAK −0.2 and −2.4, HLE17 −0.3 and −1.7, and r²SCAN −0.6 and −2.5. All were low for oxides with empty d shells, and TASK averaged −0.7 in oxides and fluorides. VASP gives the levels, and our own scripts find the band edges. Any check in GPAW calls Libxc through a wrapper of our own for LAK and HLE17, and makes some of its PAW files afresh."}, "structure": {"cell": {"a": 9.665, "c": 6.24}, "sites": [["Sr", "4e", 0.1558, 0.6558, 0.4875], ["Cd", "2a", 0, 0, 0], ["Ge", "4e", 0.3762, 0.8762, 0.0951], ["O", "2c", 0, 0.5, 0.788], ["S", "4e", 0.3664, 0.8664, 0.7507], ["S", "8f", 0.0623, 0.1848, 0.7345]], "relaxed_in": "r²SCAN", "starting_structure": "a measured one from the Crystallography Open Database"}, "values": {"band_gap_in_TASK_in_eV": 3.74, "excess_of_the_least_direct_gap_over_the_band_gap_in_TASK_in_eV": 0.07}, "notes_on_the_results": {"notes": ["Band gap in TASK, by VASP, on the structure that r²SCAN gave: 3.74 eV, indirect, from Z to Γ. The least direct gap is 3.81 eV, at Γ.", "Band gap in r²SCAN itself, by our DFT code in the ground state: 2.90 eV, indirect, from Z to Γ."]}, "run_times": {"this_calculation": ["VASP, TASK ground state and band-edge search (24 atoms, 16 k-points): 14 min on 16 vCPUs (AMD EPYC)."]}}